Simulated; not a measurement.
{"formula": "Sb2Se3", "space_group": "Pnma", "property": "a dopant's or impurity's charge states, levels and formation energy", "of": {"defect": "Pd on Sb's site", "site": ["Sb", "4c", 0.3552, 0.25, 0.9615]}, "series": ["Guests on Sb's site in Sb2Se3 (Pnma)", "Pd on Sb's site in different crystals"], "results": {"r²SCAN+rVV10": {"method": {"name": "r²SCAN+rVV10 supercell at one k-point, searched from several starting structures in PBEsol, corrected for its size, and set against HSE06's band edges, with the energies of the states that are stable or nearly so from a larger supercell of 120 atoms at four k-points", "program": "VASP 6.6.1 for the supercells and the alignment of the band edges, and our DFT code for the host's permittivities, gap in HSE06 and competing phases, with our own scripts for the search, the relaxations and the size correction", "known_error": "As it's run here, against 33 measured levels of 4d and 5d metals on a site (21 in Si or Ge), this method was 0.18 eV off on average, or 14% of the gap (35% at worst), and mostly too high, where guessing mid-gap is 26% off. Any that it didn't find in the gap (5) count as at its edge. That passed our mark. The tests of the method as it's run here weren't blind: the calculation, and our rules for which values count, were refined after results on those cases had been seen, though nothing was fitted to them. Formation energies were checked only for 8 interstitial 3d metals in Si, and were 0.43 eV (16%) from measured ones on average, and mostly too low.", "formation_energies": "They are VASP's, all shifted by under 0.01 eV, which is our DFT code's difference from it on single points at a charge of −1, each with its own elements. That is because VASP's PAW files here are lighter."}, "values": {"host_band_gap_in_HSE06_eV": 1.41, "stable_charges": [1, 0, -1, -3], "transition_levels": [{"charges": "+1/0", "below_conduction_band_eV": 1.09}, {"charges": "0/-1", "above_valence_band_eV": 0.7, "below_conduction_band_eV": 0.71}, {"charges": "-1/-3", "above_valence_band_eV": 1.05, "below_conduction_band_eV": 0.36}], "formation_energy_with_fermi_level_at_valence_band_top_eV": {"+1": 0.7, "0": 1.02, "-1": 1.72, "-2": 3.04, "-3": 3.83}, "formation_energy_with_fermi_level_in_mid_gap_eV": 1.02, "growth_for_these_energies": {"favours_the_defect": "most", "chemical_potentials_from_elements_at_0_K_eV": {"Pd": -0.7, "Sb": -0.52}, "in_equilibrium_with": ["solid PdSe₂ (structure by analogy)", "solid PdSbSe from the Materials Project"]}, "unpaired_electrons": {"+1": 0, "0": 1, "-1": 0, "-3": 0}, "capture_of_a_carrier": {"check_of_the_relaxation_energy": {"method": "r²SCAN+rVV10 in VASP, on its own structures, corrected for each cell's size", "in_the_first_supercell_at_one_k_point_eV": 0.44, "in_120_atoms_with_four_k_points_eV": 0.4}, "charge_before": 0, "captures": "electron", "zero_phonon_line_eV": 0.71, "relaxation_energy_eV": 0.44, "mean_phonon_energy_meV": 13, "huang_rhys_factor": 33.2, "classical_barrier_to_nonradiative_capture_eV": 0.04, "emission_peak_if_radiative_eV": null, "emission_width_at_300_K_eV": null}}, "bader_charges": {"method": "Bader's partition of r²SCAN+rVV10's density in our DFT code, on VASP's structures and spins, in units of e. They are usually much smaller than formal charges.", "by_the_cell's_charge": {"+1": {"guest": 0.34, "atom_that_it_replaces": 1.0, "nearest_neighbours": [{"element": "Se", "count": 5, "mean_charge": -0.47, "in_the_perfect_crystal": -0.67}]}, "0": {"guest": 0.31, "atom_that_it_replaces": 1.0, "nearest_neighbours": [{"element": "Se", "count": 5, "mean_charge": -0.53, "in_the_perfect_crystal": -0.67}]}, "−1": {"guest": 0.24, "atom_that_it_replaces": 1.0, "nearest_neighbours": [{"element": "Se", "count": 4, "mean_charge": -0.54, "in_the_perfect_crystal": -0.67}]}, "−3": {"guest": -0.12, "atom_that_it_replaces": 1.0, "nearest_neighbours": [{"element": "Sb", "count": 2, "mean_charge": 0.92, "in_the_perfect_crystal": 1.01}, {"element": "Se", "count": 3, "mean_charge": -0.62, "in_the_perfect_crystal": -0.66}]}}}, "second_code": {"method": "Our DFT code repeated the stable states in r²SCAN+rVV10 as single points on VASP's structures and spins, with its own PAW files and its own energies of the elements. It then searched each for a lower electronic state, with the spin free and the atoms held. The structures, the band edges, any change in a larger supercell and any hydrogen-like estimate are taken from the first calculation, so those aren't checked.", "levels_above_valence_band": {"(+1/0)": {"difference_as_percent_of_the_gap": -0.2}, "(0/−1)": {"VASP_eV": 0.7, "dft_eV": 0.7, "difference_as_percent_of_the_gap": -0.1}, "(−1/−3)": {"VASP_eV": 1.05, "dft_eV": 1.07, "difference_as_percent_of_the_gap": 1.1}}, "formation_energy_from_the_elements_in_mid_gap": {"VASP_eV": 0.84, "dft_eV": 0.83, "difference_as_percent": -0.2}, "search_by_charge": {"+1": "It found no state more than 0.05 eV lower.", "0": "It found no state more than 0.05 eV lower.", "−1": "It found no state more than 0.05 eV lower.", "−3": "It found no state more than 0.05 eV lower."}}, "g0w0": {"method": "Our DFT code ran G₀W₀ from r²SCAN, without spin–orbit coupling, on the host's own cell, with a k-mesh of 4×2×2, and on the defect's closed shells, with the supercell's 60 sites and one k-point. A closed shell's quasiparticle gives the level with the atoms held, and our own code corrects that for the cell's size, taking its charge as a point. VASP's energy of the relaxation that follows is added where an electron leaves, and subtracted where one arrives. A level that takes several electrons at once is the mean of its steps. These levels weren't converged in the cell's size or checked against measurements, and a d or f level can depend strongly on the functional from which G₀W₀ starts.", "host's_gap_eV": 1.41, "levels": {"(+1/0)": {"r²SCAN+rVV10's_level_as_percent_of_HSE06's_gap": 23, "G₀W₀'s_level_above_its_valence_band_eV": 0.28, "as_percent_of_its_gap": 20, "steps": [{"from_charge": 1, "to_charge": 0, "G₀W₀'s_level_with_the_atoms_held_eV": 0.56, "r²SCAN+rVV10's_relaxation_energy_eV": 0.27}]}, "(0/−1)": {"r²SCAN+rVV10's_level_as_percent_of_HSE06's_gap": 50, "G₀W₀'s_level_above_its_valence_band_eV": 0.63, "as_percent_of_its_gap": 45, "steps": [{"from_charge": -1, "to_charge": 0, "G₀W₀'s_level_with_the_atoms_held_eV": 0.16, "r²SCAN+rVV10's_relaxation_energy_eV": 0.41, "change_in_a_larger_supercell_eV": 0.06}]}, "(−1/−3)": {"r²SCAN+rVV10's_level_as_percent_of_HSE06's_gap": 75, "G₀W₀'s_level_above_its_valence_band_eV": 1.05, "as_percent_of_its_gap": 75, "steps": [{"from_charge": -1, "to_charge": -2, "G₀W₀'s_level_with_the_atoms_held_eV": 1.44, "r²SCAN+rVV10's_relaxation_energy_eV": 0.17, "change_in_a_larger_supercell_eV": 0.11}, {"from_charge": -3, "to_charge": -2, "G₀W₀'s_level_with_the_atoms_held_eV": 0.33, "r²SCAN+rVV10's_relaxation_energy_eV": 0.38, "change_in_a_larger_supercell_eV": 0.02}]}}}}, "HSE06": {"method": {"name": "HSE06 supercell at one k-point, with the atoms relaxed from where r²SCAN+rVV10 left them after a search in PBEsol, and also from where the other hybrid did, and corrected for its size, with r²SCAN+rVV10's changes of energy in a larger supercell of 120 atoms at four k-points", "program": "Our DFT code, after the semilocal runs in VASP 6.6.1, with our own scripts for the search, the relaxations and the size correction", "known_error": "As it's run here, against 33 measured levels of 4d and 5d metals on a site (21 in Si or Ge), this method was 0.12 eV off on average, or 10% of the gap (32% at worst), and mostly too high, where guessing mid-gap is 26% off. Any that it didn't find in the gap (6) count as at its edge. That passed our mark. The tests of the method as it's run here weren't blind: the calculation, and our rules for which values count, were refined after results on those cases had been seen, though nothing was fitted to them."}, "values": {"host_band_gap_eV": 1.44, "stable_charges": [1, 0, -1, -3], "transition_levels": [{"charges": "+1/0", "above_valence_band_eV": 0.2, "below_conduction_band_eV": 1.24}, {"charges": "0/-1", "above_valence_band_eV": 0.57, "below_conduction_band_eV": 0.87}, {"charges": "-1/-3", "above_valence_band_eV": 1.13, "below_conduction_band_eV": 0.31}]}}, "DD-RSH-CAM": {"method": {"name": "DD-RSH-CAM supercell at one k-point, with the atoms relaxed from where r²SCAN+rVV10 left them after a search in PBEsol, and also from where the other hybrid did, and corrected for its size, with r²SCAN+rVV10's changes of energy in a larger supercell of 120 atoms at four k-points", "program": "Our DFT code, after the semilocal runs in VASP 6.6.1, with our own scripts for the search, the relaxations and the size correction", "known_error": "As it's run here, against 31 measured levels of 4d and 5d metals on a site (21 in Si or Ge), this method was 0.17 eV off on average, or 13% of the gap (32% at worst), and mostly too high, where guessing mid-gap is 25% off. Any that it didn't find in the gap (6) count as at its edge. That passed our mark. It gave no value for 2 more. The tests of the method as it's run here weren't blind: the calculation, and our rules for which values count, were refined after results on those cases had been seen, though nothing was fitted to them."}, "values": {"host_band_gap_eV": 1.37, "stable_charges": [1, 0, -1, -3], "transition_levels": [{"charges": "+1/0", "above_valence_band_eV": 0.13, "below_conduction_band_eV": 1.24}, {"charges": "0/-1", "above_valence_band_eV": 0.5, "below_conduction_band_eV": 0.88}, {"charges": "-1/-3", "above_valence_band_eV": 1.1, "below_conduction_band_eV": 0.27}], "capture_of_a_carrier": {"check_of_the_relaxation_energy": {"method": "r²SCAN+rVV10 in VASP, on its own structures, corrected for each cell's size", "in_the_first_supercell_at_one_k_point_eV": 0.44, "in_120_atoms_with_four_k_points_eV": 0.4}, "charge_before": 0, "captures": "electron", "zero_phonon_line_eV": 0.88, "mean_phonon_energy_meV": 15, "huang_rhys_factor": 37.6, "classical_barrier_to_nonradiative_capture_eV": 0.05, "emission_peak_if_radiative_eV": null, "emission_width_at_300_K_eV": null}}}}, "formation_energy_from_the_elements_in_mid_gap": {"about": "The guest comes from its element at 0 K, and any atom that it replaces returns to its own, so no compound limits their chemical potentials. The Fermi level is in the middle of HSE06's gap, and each method has its own lowest charge there. The elements have r²SCAN's structures and magnetic orders in each method, but for weak moments and moves worth under 0.05 eV, and any change that r²SCAN found in a larger supercell is added in each. Unless it's noted otherwise, the r²SCAN and rev-vdW-DF2 values are VASP's, shifted by our DFT code's difference from it on single points in r²SCAN. The HSE06 value comes from the same code and supercells as its levels, with no dispersion forces. The rev-vdW-DF2 value comes from single points in VASP on r²SCAN's structures and spins, at each charge within 0.5 eV of the lowest in r²SCAN. HSE06's and rev-vdW-DF2's formation energies haven't been checked against measurements. The charge in mid-gap is −1 in r²SCAN+rVV10, −1 in HSE06, 0 in rev-vdW-DF2. HSE06's value rests on elemental Pd, and a hybrid is poorly suited to a metal with partly filled d bands.", "r²SCAN+rVV10": {"program": "VASP, shifted towards our DFT code", "charge": -1, "energy_eV": 0.83}, "HSE06": {"program": "our DFT code", "charge": -1, "energy_eV": 0.34, "by_charge_with_fermi_level_at_valence_band_top_eV": {"+1": 0.29, "0": 0.49, "−1": 1.06, "−3": 3.32}}, "rev-vdW-DF2": {"program": "VASP, shifted towards our DFT code", "charge": 0, "energy_eV": 0.96}, "agreement": {"on_the_sign": "they agree", "spread_eV": 0.62, "spread_as_percent_of_the_mean_size": 87}}, "explaining_quantities": {"about": "These are for the first supercell, and the charges that came out stable, except those whose energy is only an estimate. Each functional relaxes from the last one's structure, and stops once it's predicted to gain under 8 meV more (16 in r²SCAN, after its first step), so distances may be a few hundredths of an Å off its own minimum, or still the last one's. One k-point can split bonds that should be equal, by as much as 6% for a soft centre in a narrow gap, and so a splitting of that size doesn't show a real distortion. A guest's move off its site may be false too. Orbitals are Kohn–Sham ones at the supercell's one k-point, which misses the band edges, and count from that functional's own valence-band top with no correction for the cell's charge, so they aren't transition levels. The nearest atoms needn't all be bonded.", "host_band_edges_on_r²SCAN+rVV10's_structure_with_the_mean_potentials_aligned": {"r²SCAN+rVV10": {"valence_band_top_eV": 0.0, "conduction_band_bottom_eV": 1.09}, "HSE06": {"valence_band_top_eV": -0.21, "conduction_band_bottom_eV": 1.21}}, "host_static_permittivity_in_r²SCAN_principal_values": [12.8, 101.4, 108.6], "r²SCAN+rVV10": {"moments_and_shares": "within VASP's atomic spheres", "nearest_atoms_of_the_replaced_atom_Å": {"Se": [2.6, 2.8, 2.81, 2.99, 3.01]}, "by_charge": {"+1": {"nearest_atoms_Å": {"Se": [2.43, 2.51, 2.52, 2.54, 2.54]}, "guest_off_its_site_Å": 0.31, "largest_move_of_a_host_atom_Å": 0.4, "the_cell's_moment_μB": 0, "highest_filled_orbital": {"eV": -0.11, "percent_on_the_guest": 2}, "lowest_empty_orbital": {"eV": 0.27, "percent_on_the_guest": 35}}, "0": {"nearest_atoms_Å": {"Se": [2.52, 2.53, 2.53, 2.54, 2.62]}, "largest_move_of_a_host_atom_Å": 0.43, "the_cell's_moment_μB": 1, "highest_filled_orbital": {"eV": 0.01, "percent_on_the_guest": 25}, "lowest_empty_orbital": {"eV": 0.68, "percent_on_the_guest": 42}}, "-1": {"nearest_atoms_Å": {"Se": [2.5, 2.5, 2.51, 2.51, 3.12]}, "guest_off_its_site_Å": 0.15, "largest_move_of_a_host_atom_Å": 0.65, "the_cell's_moment_μB": 0, "highest_filled_orbital": {"eV": 0.19, "percent_on_the_guest": 37}, "lowest_empty_orbital": {"eV": 1.05, "percent_on_the_guest": 36}}, "-3": {"nearest_atoms_Å": {"Se": [2.43, 2.56, 2.62], "Sb": [2.7, 2.75]}, "guest_off_its_site_Å": 1.43, "largest_move_of_a_host_atom_Å": 0.54, "the_cell's_moment_μB": 0, "highest_filled_orbital": {"eV": 0.31, "percent_on_the_guest": 35}, "lowest_empty_orbital": {"eV": 1.33, "percent_on_the_guest": 0}}}}, "HSE06": {"moments_and_shares": "Hirshfeld's and Voronoi's, in our DFT code", "nearest_atoms_of_the_replaced_atom_Å": {"Se": [2.58, 2.79, 2.8, 2.97, 2.99]}, "by_charge": {"+1": {"nearest_atoms_Å": {"Se": [2.41, 2.5, 2.51, 2.52, 2.52]}, "guest_off_its_site_Å": 0.31, "largest_move_of_a_host_atom_Å": 0.4, "the_cell's_moment_μB": 0, "highest_filled_orbital": {"eV": -0.11, "percent_on_the_guest": 0}, "lowest_empty_orbital": {"eV": 0.66, "percent_on_the_guest": 26}}, "0": {"nearest_atoms_Å": {"Se": [2.51, 2.51, 2.52, 2.52, 2.61]}, "largest_move_of_a_host_atom_Å": 0.43, "the_cell's_moment_μB": 1, "moment_on_the_guest_μB": 0.33, "highest_filled_orbital": {"eV": -0.09, "percent_on_the_guest": 5}, "lowest_empty_orbital": {"eV": 1.12, "percent_on_the_guest": 29}}, "-1": {"nearest_atoms_Å": {"Se": [2.5, 2.5, 2.5, 2.5, 3.1]}, "guest_off_its_site_Å": 0.14, "largest_move_of_a_host_atom_Å": 0.66, "the_cell's_moment_μB": 0, "highest_filled_orbital": {"eV": 0.02, "percent_on_the_guest": 12}, "lowest_empty_orbital": {"eV": 1.53, "percent_on_the_guest": 20}}, "-3": {"nearest_atoms_Å": {"Se": [2.42, 2.58, 2.64], "Sb": [2.71, 2.75]}, "guest_off_its_site_Å": 1.4, "the_cell's_moment_μB": 0, "highest_filled_orbital": {"eV": 0.25, "percent_on_the_guest": 18}, "lowest_empty_orbital": {"eV": 1.79, "percent_on_the_guest": 0}}}}, "DD-RSH-CAM": {"moments_and_shares": "Hirshfeld's and Voronoi's, in our DFT code", "nearest_atoms_of_the_replaced_atom_Å": {"Se": [2.58, 2.79, 2.8, 2.98, 3.0]}, "by_charge": {"+1": {"nearest_atoms_Å": {"Se": [2.42, 2.5, 2.51, 2.53, 2.53]}, "guest_off_its_site_Å": 0.3, "largest_move_of_a_host_atom_Å": 0.41, "the_cell's_moment_μB": 0, "highest_filled_orbital": {"eV": -0.12, "percent_on_the_guest": 1}, "lowest_empty_orbital": {"eV": 0.62, "percent_on_the_guest": 24}}, "0": {"nearest_atoms_Å": {"Se": [2.51, 2.51, 2.52, 2.53, 2.61]}, "guest_off_its_site_Å": 0.31, "largest_move_of_a_host_atom_Å": 0.42, "the_cell's_moment_μB": 1, "moment_on_the_guest_μB": 0.35, "highest_filled_orbital": {"eV": -0.1, "percent_on_the_guest": 3}, "lowest_empty_orbital": {"eV": 1.09, "percent_on_the_guest": 28}}, "-1": {"nearest_atoms_Å": {"Se": [2.5, 2.5, 2.51, 2.51, 3.11]}, "guest_off_its_site_Å": 0.16, "largest_move_of_a_host_atom_Å": 0.68, "the_cell's_moment_μB": 0, "highest_filled_orbital": {"eV": -0.01, "percent_on_the_guest": 8}, "lowest_empty_orbital": {"eV": 1.49, "percent_on_the_guest": 18}}, "-3": {"nearest_atoms_Å": {"Se": [2.42, 2.59, 2.65], "Sb": [2.71, 2.76]}, "guest_off_its_site_Å": 1.41, "largest_move_of_a_host_atom_Å": 0.56, "the_cell's_moment_μB": 0, "highest_filled_orbital": {"eV": 0.19, "percent_on_the_guest": 14}, "lowest_empty_orbital": {"eV": 1.7, "percent_on_the_guest": 0}}}}}, "structure": {"host": {"relaxed_in": "r²SCAN+rVV10", "relaxed_by": "our DFT code", "cell": {"a": 12.011, "b": 3.989, "c": 11.609}, "sites": [["Sb", "4c", 0.0304, 0.25, 0.171], ["Sb", "4c", 0.3552, 0.25, 0.9615], ["Se", "4c", 0.0531, 0.25, 0.6286], ["Se", "4c", 0.2104, 0.25, 0.3061], ["Se", "4c", 0.3721, 0.25, 0.5542]], "starting_structure": "a measured one from the Crystallography Open Database"}, "defect_in_r²SCAN+rVV10": {"supercell_vectors_Å": [[0.0, 0.0, -11.609], [0.0, -11.966, 0.0], [-12.011, 0.0, 0.0]], "the_16_nearest_atoms_from_the_guest_by_charge_Å": {"+1": [["Se", 2.18, -0.01, -1.08], ["Se", -0.89, 1.71, -1.6], ["Se", -0.91, -1.74, -1.59], ["Se", 0.75, 1.79, 1.64], ["Se", 0.75, -1.75, 1.67], ["Se", -2.98, 1.95, 1.1], ["Se", -3.01, -2.03, 1.1], ["Sb", 3.26, -1.96, 0.82], ["Sb", 3.27, 2.0, 0.78], ["Sb", -0.32, -3.93, 0.04], ["Sb", -0.31, 3.93, 0.03], ["Sb", 1.17, 1.95, -3.36], ["Sb", 1.16, -1.99, -3.37], ["Se", -2.05, -0.01, 4.03], ["Se", 2.07, -4.01, -1.02], ["Se", 2.07, 4.02, -1.06]], "0": [["Se", -0.95, 1.72, -1.57], ["Se", -0.96, -1.74, -1.56], ["Se", 0.75, -1.75, 1.67], ["Se", 0.75, 1.78, 1.65], ["Se", 2.35, 0.0, -1.15], ["Se", -2.99, 1.94, 1.15], ["Se", -3.02, -2.08, 1.16], ["Sb", 3.23, -1.94, 0.76], ["Sb", 3.24, 1.97, 0.74], ["Sb", -0.31, -3.9, 0.06], ["Sb", -0.32, 3.9, 0.05], ["Sb", 1.12, 1.95, -3.29], ["Sb", 1.11, -1.98, -3.3], ["Se", -2.03, -0.04, 4.07], ["Se", 2.06, -4.01, -1.02], ["Se", 2.06, 4.03, -1.04]], "-1": [["Se", -0.87, -1.74, -1.57], ["Se", 0.86, -1.73, 1.59], ["Se", -0.87, 1.73, -1.59], ["Se", 0.85, 1.76, 1.58], ["Se", 2.78, 0.01, -1.4], ["Se", -2.84, 1.97, 1.11], ["Se", -2.87, -2.09, 1.13], ["Sb", 3.29, 1.91, 0.56], ["Sb", 3.3, -1.89, 0.59], ["Sb", -0.18, -3.89, 0.03], ["Sb", -0.19, 3.9, 0.02], ["Sb", 1.22, 1.92, -3.24], ["Sb", 1.21, -1.95, -3.25], ["Se", -1.86, -0.02, 4.02], ["Sb", 2.05, 0.02, 4.22], ["Se", 2.18, -4.02, -1.08]], "-3": [["Se", 2.41, 0.1, 0.27], ["Se", -1.53, -2.02, -0.39], ["Se", -1.5, 2.11, -0.38], ["Sb", 0.66, -1.87, -1.83], ["Sb", 0.66, 1.91, -1.86], ["Se", -0.36, 0.03, -3.48], ["Se", 0.65, -1.85, 3.24], ["Se", 0.68, 2.04, 3.37], ["Sb", -0.49, -3.81, 1.41], ["Sb", 2.98, -1.88, 2.12], ["Sb", 2.97, 2.03, 2.15], ["Sb", -0.51, 4.01, 1.33], ["Se", 1.85, -3.87, 0.29], ["Se", 1.86, 4.0, 0.29], ["Se", -3.23, 1.97, 2.45], ["Se", -3.25, -2.06, 2.46]]}}}, "notes": {"on all the methods": ["Charges from +1 to −3 were calculated, in a supercell of 60 atoms whose images lie 11.6 Å apart. There, at one mean-value k-point, away from Γ, VASP relaxed 126 defect structures with PBEsol, and then, with r²SCAN+rVV10, the best at each charge that the defect held. A relaxation stops, often at its first step in the second functional, once it is predicted to gain under 4 meV more in the first or 8 meV in the second (16 after its first step), and that gain is counted. One that runs out of steps may have up to 50 meV left. The size correction (after Kumagai and Oba) uses a static permittivity of 13 to 109 by axis. Of the structures in PBEsol, 52 began from random distortions on the reported site, at charges of +1, 0, −1, −2 and −3, and two of these came to no usable end. Where PBEsol left other forms near the best there, the lowest few were relaxed in r²SCAN+rVV10 too. Last, six in PBEsol began from the best structure of a nearby charge. That stage, with its finds carried to nearby charges, lowered the first supercell's own state by 0.13 eV at −2. Each of two sites of Sb had its own search through the charges. The numbers here are for the site Sb2, on which the defect costs least in r²SCAN+rVV10, to within 0.05 eV, at a charge of +1.", "The levels on the other site are only for information, and are from r²SCAN+rVV10's energies in the first supercell, counted from HSE06's valence-band top. On Sb1 it costs 0.36 eV less in mid-gap, and has (+1/0) at 0.20 eV; (0/−1) at 0.25 eV; (−1/−3) at 0.97 eV.", "Only the nearest neighbours are listed, so longer bonds may be left out.", "An element's sites are numbered in the order in which the structure lists them.", "Every value leaves out spin–orbit coupling, which in r²SCAN+rVV10 narrows the host's gap by 0.09 eV (8%).", "The host was relaxed with its symmetry kept. On a coarser k-mesh that both codes took, VASP's gap with the supercell's PAW files differs from our DFT code's in HSE06 by −0.030 eV (−2.1%), and in DD-RSH-CAM by −0.054 eV (−4.0%). The conduction-band bottom is set by our DFT code's gap, so depths below it from VASP's cells would change by as much against VASP's own.", "DD-RSH-CAM's share of exact exchange comes from the electronic permittivity in r²SCAN, and wasn't made self-consistent. Fitted to the screening in the random-phase approximation on r²SCAN's bands, its inverse range is 1.19 Å⁻¹.", "The search can still miss a lower structure. In 91 settled defects of a random sample, twelve further random starting structures at each charge that they held lowered the least energy at some Fermi level by over 0.1 eV in 11, in r²SCAN's first supercell. The median of those falls was 0.4 eV (17% of the gap), and the largest 1.9 eV. Counting unstable charges too, 27 of 424 states fell by over 0.1 eV. This record's values include no such further random structures.", "At a charge of −2, the stage with random starts replaced the search's earlier state, for a gain of under 0.5 eV. That earlier state didn't go on to any larger supercell or hybrid, where it could be the lower. ", "To scale any error here, 0.1 eV is 7.1% of this crystal's gap in HSE06. The tests and other runs of ours that the methods' notes cite mostly used earlier builds of the programs."], "on r²SCAN+rVV10": ["Aligned by the mean electrostatic potential, HSE06's valence-band top lies 0.21 eV below r²SCAN+rVV10's, and its conduction-band bottom 0.12 eV above r²SCAN+rVV10's, whose gap is 1.09 eV with the supercell's settings. Unless it is said below, a deep level stays put while those edges move, so its depth changes by that edge's shift.", "With r²SCAN+rVV10, VASP also relaxed the states that are stable or nearly so in a larger supercell, of 120 atoms whose images lie 16.7 Å apart, and corrected them likewise. That changed their energies by −0.07 eV at +1, −0.07 eV at 0, −0.01 eV at −1, +0.10 eV at −2 and +0.12 eV at −3. In that cell they and the perfect crystal were last relaxed with four k-points in place of one, which by itself changed their energies by up to 0.02 eV. The results include those changes, while the structures and the relaxation that follows a capture are the first cell's. Any other charge takes the change of the nearest one that was repeated. Counting from the valence-band top, the first cell alone gave (+1/0) at 0.32 eV; (0/−1) at 0.64 eV; (−1/−3) at 0.99 eV.", "The level (−1/−3) takes more than one electron at once (negative U), and there the charge −2 lies 0.27 eV higher.", "At a charge of −1, it has 4 Se at 2.51 Å, where Sb had 5 Se at 2.60 to 2.99 Å (of which 1 Se is now 3.12 Å away). At a charge of 0, with one unpaired electron and 78% of the atoms' spin on one Pd and one Se, it has 5 Se at 2.52 to 2.62 Å, where Sb had 5 Se at 2.60 to 2.99 Å, and lies 0.3 Å off the site. At a charge of +1, it has 5 Se at 2.43 to 2.54 Å, where Sb had 5 Se at 2.60 to 2.99 Å, and lies 0.3 Å off the site. At a charge of −3, it has 3 Se at 2.43 to 2.62 Å and 2 Sb at 2.70 to 2.75 Å, where Sb had 5 Se at 2.60 to 2.99 Å (of which 2 Se are now 3.79 to 4.00 Å away), and lies 1.4 Å off the site.", "At a charge of 0 the defect can capture an electron from the conduction-band bottom, which frees 0.71 eV. The atoms then move, by 5.4 amu^½ Å in mass-weighted distance, and give 0.44 eV to phonons, so the emission peaks at 0.27 eV. Of that relaxation, 0.10 eV is the correction for the cell's size, mostly for the ions' polarisation beyond it. The motion and its forces are only those within the cell. By the forces that set off that motion, the phonons' mean energy is 13 meV, and so the Huang–Rhys factor is 33. That makes the band 0.18 eV wide at half its height in the cold, and 0.36 eV at 300 K. The two states' parabolas cross 0.04 eV up, which is the classical barrier to capture without light. Any error in HSE06's gap passes into these energies. Stiff modes rule the phonons' mean energy, so the Huang–Rhys factor is a lower bound. This isn't the light of a transition within Pd's own d or f shells, which wasn't calculated. By these energies so much of what the capture frees goes to phonons that it would hardly give light, so its peak and width are only for information. In our tests of an earlier version of this method in GaN, emission peaks were 0.15 to 0.9 eV too low, or 4 to 26% of its gap.", "Where Pd has a partly filled d or f shell, its levels are less sure, since r²SCAN misplaces such a shell.", "With the Fermi level less than 0.14 eV below the conduction-band bottom its energy is below zero, so it would form until it had pushed the Fermi level back.", "The chemical potentials rest on energies at 0 K in r²SCAN+rVV10, by our DFT code, of the elements, the host and any competing phases, each relaxed within its symmetry and searched for lower magnetic states in small cells. Those phases were picked from lists of known and predicted crystals by earlier calculations and learned potentials' estimates, so one may have been missed. Unmeasured cells that seem to be only the host with a little of the guest weren't counted."], "on HSE06": ["Our DFT code then relaxed the perfect cell and eight of the defect's structures in HSE06, on the same lattice but without dispersion forces. The perfect cell's atoms moved by up to 0.03 Å, which gained 0.14 eV, and the defect's structures were given the same moves beforehand. The valence-band top and the gap of 1.44 eV are HSE06's by our DFT code for the crystal's own cell, whose atoms were relaxed likewise, but on a k-mesh and with its symmetry kept. That widened the gap by 0.03 eV.", "At each structure's end our DFT code searched for a lower electronic state, with the net spin free. The atoms were held in that search, so it can miss a state that is lower only once they have moved. For the states that count it found none more than 0.03 eV lower.", "At a charge of −2 the defect was also relaxed from the structure and spin that it has in DD-RSH-CAM, which gave no clearly lower state that it holds tightly.", "With r²SCAN+rVV10, VASP also relaxed the states that are stable or nearly so in a larger supercell, of 120 atoms whose images lie 16.7 Å apart, and corrected them likewise. That changed their energies by −0.07 eV at +1, −0.07 eV at 0, −0.01 eV at −1, +0.10 eV at −2 and +0.12 eV at −3. In that cell they and the perfect crystal were last relaxed with four k-points in place of one, which by itself changed their energies by up to 0.02 eV. HSE06 wasn't run in that cell, and its energies at those charges are given the same changes. Any other charge takes the change of the nearest one that was repeated.", "As the Fermi level rises through the gap, the defect's charge goes from +1 to 0, then −1, then −3. (+1/0) lies 0.20 eV above the valence-band top and 1.24 eV below the conduction-band bottom. (0/−1) lies 0.57 eV above the valence-band top and 0.87 eV below the conduction-band bottom. (−1/−3) lies 1.13 eV above the valence-band top and 0.31 eV below the conduction-band bottom. It takes more than one electron at once (negative U), and there the charge −2 lies 0.26 eV higher.", "Counting from the valence-band top, the study from r²SCAN+rVV10's energies, in HSE06's gap of 1.41 eV on r²SCAN's structure, has (+1/0) at 0.32 eV; (0/−1) at 0.70 eV; (−1/−3) at 1.05 eV.", "At a charge of −1, it has 4 Se at 2.50 Å, where Sb had 5 Se at 2.57 to 2.98 Å (of which 1 Se is now 3.10 Å away). At a charge of 0, with one unpaired electron and 73% of the atoms' spin on one Se and one Pd, it has 5 Se at 2.51 to 2.61 Å, where Sb had 5 Se at 2.57 to 2.98 Å, and lies 0.3 Å off the site. At a charge of +1, it has 5 Se at 2.41 to 2.52 Å, where Sb had 5 Se at 2.57 to 2.98 Å, and lies 0.3 Å off the site. At a charge of −3, it has 3 Se at 2.42 to 2.64 Å and 2 Sb at 2.71 to 2.75 Å, where Sb had 5 Se at 2.57 to 2.98 Å (of which 2 Se are now 3.75 to 3.96 Å away), and lies 1.4 Å off the site.", "The defect's own relaxation in HSE06 gained 0.01 eV at +1, 0.01 eV at 0, 0.05 eV at −1, 0.07 eV at −2 and 0.03 eV at −3.", "The following capture's numbers are only for information, and aren't settled, since one of its two states isn't counted as stable. At a charge of −3 the defect can capture a hole from the valence-band top, which frees 0.87 eV. The atoms then move, by 11.0 amu^½ Å in mass-weighted distance, and give 0.55 eV to phonons, so the emission peaks at 0.32 eV. Of that relaxation, 0.08 eV is the correction for the cell's size, mostly for the ions' polarisation beyond it. The motion and its forces are only those within the cell. By the forces that set off that motion, the phonons' mean energy is 10 meV, and so the Huang–Rhys factor is 54. That makes the band 0.18 eV wide at half its height in the cold, and 0.40 eV at 300 K. The two states' parabolas cross 0.05 eV up, which is the classical barrier to capture without light. Any error in HSE06's gap passes into these energies. This capture is at the level (−2/−3), 0.87 eV above the valence-band top and 0.57 eV below the conduction-band bottom. That isn't among the levels above, since the state at a charge of −2 misses being stable by 0.26 eV where it comes nearest. In that state, with one unpaired electron and 48% of the atoms' spin on one Pd, it has 4 Se at 2.49 to 2.70 Å and 1 Sb at 2.91 Å, where Sb had 5 Se at 2.57 to 2.98 Å (of which 1 Se is now 3.75 Å away), and lies 0.9 Å off the site.", "Where Pd has a partly filled d or f shell, its levels are less sure, since its starting structures and spins come from semilocal functionals, and a hybrid too can misplace such a shell.", "The search can miss holes that are trapped on separate anions, and the hybrid was given a further start for them only where its notes say so, on one choice of atoms. So a state with several holes may lie lower than any here, by some tenths of an eV or more, which would move or add levels on the valence band's side."], "on DD-RSH-CAM": ["Our DFT code then relaxed the perfect cell and eight of the defect's structures in DD-RSH-CAM, on the same lattice but without dispersion forces. The perfect cell's atoms moved by up to 0.03 Å, which gained 0.07 eV, and the defect's structures were given the same moves beforehand. The valence-band top and the gap of 1.37 eV are DD-RSH-CAM's by our DFT code for the crystal's own cell, whose atoms were relaxed likewise, but on a k-mesh and with its symmetry kept. That widened the gap by 0.02 eV. DD-RSH-CAM's share of exact exchange falls from 100% at short range to 7% at long range, which is the inverse of the crystal's electronic permittivity, and is half way between at 0.4 Å.", "At each structure's end our DFT code searched for a lower electronic state, with the net spin free. The atoms were held in that search, so it can miss a state that is lower only once they have moved. For the states that count it found none more than 0.03 eV lower.", "At a charge of −2 the defect was also relaxed from the structure and spin that it has in HSE06, which gave no clearly lower state that it holds tightly.", "With r²SCAN+rVV10, VASP also relaxed the states that are stable or nearly so in a larger supercell, of 120 atoms whose images lie 16.7 Å apart, and corrected them likewise. That changed their energies by −0.07 eV at +1, −0.07 eV at 0, −0.01 eV at −1, +0.10 eV at −2 and +0.12 eV at −3. In that cell they and the perfect crystal were last relaxed with four k-points in place of one, which by itself changed their energies by up to 0.02 eV. DD-RSH-CAM wasn't run in that cell, and its energies at those charges are given the same changes. Any other charge takes the change of the nearest one that was repeated.", "As the Fermi level rises through the gap, the defect's charge goes from +1 to 0, then −1, then −3. (+1/0) lies 0.13 eV above the valence-band top and 1.24 eV below the conduction-band bottom. (0/−1) lies 0.50 eV above the valence-band top and 0.88 eV below the conduction-band bottom. (−1/−3) lies 1.10 eV above the valence-band top and 0.27 eV below the conduction-band bottom. It takes more than one electron at once (negative U), and there the charge −2 lies 0.13 eV higher.", "Counting from the valence-band top, the study from r²SCAN+rVV10's energies, in HSE06's gap of 1.4 eV, has (+1/0) at 0.32 eV; (0/−1) at 0.70 eV; (−1/−3) at 1.05 eV. That puts (+1/0) 1.09 eV, (0/−1) 0.71 eV and (−1/−3) 0.36 eV below HSE06's conduction-band bottom.", "At a charge of −1, it has 4 Se at 2.51 Å, where Sb had 5 Se at 2.57 to 2.98 Å (of which 1 Se is now 3.11 Å away). At a charge of 0, with one unpaired electron and 75% of the atoms' spin on one Se and one Pd, it has 5 Se at 2.51 to 2.61 Å, where Sb had 5 Se at 2.57 to 2.98 Å, and lies 0.3 Å off the site. At a charge of +1, it has 5 Se at 2.42 to 2.53 Å, where Sb had 5 Se at 2.57 to 2.98 Å, and lies 0.3 Å off the site. At a charge of −3, it has 3 Se at 2.42 to 2.65 Å and 2 Sb at 2.71 to 2.76 Å, where Sb had 5 Se at 2.57 to 2.98 Å (of which 2 Se are now 3.77 to 3.97 Å away), and lies 1.4 Å off the site.", "The defect's own relaxation in DD-RSH-CAM gained 0.01 eV at +1, 0.01 eV at 0, 0.03 eV at −1, 0.36 eV at −2 and 0.03 eV at −3.", "At a charge of 0 the defect can capture an electron from the conduction-band bottom, which frees 0.88 eV. The atoms then move, by 5.7 amu^½ Å in mass-weighted distance, and give 0.55 eV to phonons, so the emission peaks at 0.32 eV. Of that relaxation, 0.11 eV is the correction for the cell's size, mostly for the ions' polarisation beyond it. The motion and its forces are only those within the cell. By the forces that set off that motion, the phonons' mean energy is 15 meV, and so the Huang–Rhys factor is 38. That makes the band 0.21 eV wide at half its height in the cold, and 0.40 eV at 300 K. The two states' parabolas cross 0.05 eV up, which is the classical barrier to capture without light. Any error in DD-RSH-CAM's gap passes into these energies. Stiff modes rule the phonons' mean energy, so the Huang–Rhys factor is a lower bound. This isn't the light of a transition within Pd's own d or f shells, which wasn't calculated. By these energies so much of what the capture frees goes to phonons that it would hardly give light, so its peak and width are only for information. This hybrid's light, as it's calculated here, wasn't checked against measurement.", "Where Pd has a partly filled d or f shell, its levels are less sure, since its starting structures and spins come from semilocal functionals, and a hybrid too can misplace such a shell. That near the conduction-band bottom, and at so high a charge, (−1/−3) may not lie in the gap at all, given the error of the correction for the cell's size.", "The search can miss holes that are trapped on separate anions, and the hybrid was given a further start for them only where its notes say so, on one choice of atoms. So a state with several holes may lie lower than any here, by some tenths of an eV or more, which would move or add levels on the valence band's side."]}, "run_times": ["HSE06 single point, with a search for lower states, in our DFT code, 2 runs (60 atoms): 369 to 1,396 s each on 8 vCPUs (Intel Xeon).", "HSE06 relaxation, with a search for lower states, in our DFT code, 9 runs (60 atoms): 395 to 2,868 s each on 8 vCPUs (AMD EPYC, Intel Xeon).", "HSE06 band edges of the host in our DFT code, 2 runs (20 atoms): 41 to 64 s each on 16 vCPUs (AMD EPYC, Intel Xeon).", "HSE06 relaxation of the host's own cell in our DFT code (20 atoms): 90 s on 8 vCPUs (AMD EPYC).", "DD-RSH-CAM single point, with a search for lower states, in our DFT code, 2 runs (60 atoms): 796 to 1,598 s each on 8 vCPUs (Intel Xeon).", "DD-RSH-CAM relaxation, with a search for lower states, in our DFT code, 9 runs (60 atoms): 618 to 7,667 s each on 8 vCPUs (AMD EPYC, Intel Xeon).", "DD-RSH-CAM band edges of the host in our DFT code, 2 runs (20 atoms): 62 to 90 s each on 16 vCPUs (AMD EPYC, Intel Xeon).", "DD-RSH-CAM relaxation of the host's own cell in our DFT code (20 atoms): 147 s on 8 vCPUs (AMD EPYC).", "HSE06 single point of a reference in our DFT code, 2 runs (1 to 2 atoms): 12 to 64 s each on 8 vCPUs (AMD EPYC, Intel Xeon).", "r²SCAN+rVV10 single point, with a search for lower states, in our DFT code, 5 runs (60 atoms): 66 to 396 s each on 8 vCPUs (AMD EPYC, Intel Xeon).", "r²SCAN+rVV10 single point of a reference in our DFT code, 2 runs (1 to 2 atoms): 4 to 10 s each on 8 vCPUs (AMD EPYC).", "G₀W₀ of the host in our DFT code (20 atoms): 87 s on 16 vCPUs (Intel Xeon).", "G₀W₀ of a doped supercell in our DFT code, 3 runs (60 atoms): 107 to 191 s each on 16 vCPUs (AMD EPYC)."]}